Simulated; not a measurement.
{"formula": "Y6AuBi2", "space_group": "P-62m", "property": "electric field gradients and quadrupole couplings", "method": {"name": "r²SCAN+rVV10", "program": "dft", "known_error": "These runs use the DFT code's usual PAW data, as the ground state did."}, "notes": ["Spin–orbit coupling is left out, which can move the gradients at and beside Au and Bi. In our tests it moved some heavy elements' by next to nothing, and Bi's in Bi₂Se₃ by over half.", "The gradients are those of the magnetic state, whose order, uneven filling of the orbitals or slight distortion can give a site a gradient or an asymmetry that the structure's symmetry forbids. Where it makes a site's atoms differ, the largest is given. An NQR line leaves out the hyperfine field of that order, which would split it.", "The remaining notes are on the crystal's structure and ground state.", "r²SCAN+rVV10 can give a metal moments that are too large, or that the real one lacks, and can choose the wrong order."], "caution": "Some of these results are doubtful; see the notes after them.", "values": {"sites": {"Y1": {"Vzz_1e21_V_per_m2": -3.16, "asymmetry": 0.49}, "Y2": {"Vzz_1e21_V_per_m2": 3.73, "asymmetry": 0.33}, "Au": {"Vzz_1e21_V_per_m2": 13.9, "asymmetry": 0.0, "isotope": "197Au", "quadrupole_coupling_size_MHz": 184, "highest_NQR_line_MHz": 92.0}, "Bi": {"Vzz_1e21_V_per_m2": -4.39, "asymmetry": 0.0, "Vzz_axis": "along c", "isotope": "209Bi", "quadrupole_coupling_size_MHz": 44.8, "highest_NQR_line_MHz": 7.46}}}, "structure": {"cell": {"a": 8.393, "c": 4.219}, "sites": [["Y", "3f", 0.4035, 0, 0], ["Y", "3g", 0.7564, 0, 0.5], ["Au", "1a", 0, 0, 0], ["Bi", "2d", "1/3", "2/3", 0.5]], "relaxed_in": "r²SCAN+rVV10", "starting_structure": "a calculated one from the Alexandria database"}, "ground_state": {"method": "r²SCAN+rVV10", "program": "dft", "energy_above_hull_meV_per_atom": 0, "magnetic_order": "ferromagnetic"}, "notes_on_the_results": {"notes": ["The gradients are for atoms at rest. Vzz is the tensor's principal value of largest size. A coupling is the size of eQVzz/h, for the isotope's tabulated quadrupole moment Q (Stone, IAEA, INDC(NDS)-0833, 2021, and for Bi arXiv:2503.19488). A site's number counts its element's sites in the structure's order.", "By Löwdin's projections in the DFT code, Bi's p orbital along the axis of Vzz holds 1.31 electrons, and the two across it 1.30 each on average. These counts move charge from anions to cations, so they compare only between sites with like neighbours, and to about 0.03 electron. In our tests an imbalance of under 0.2 electron followed the gradient poorly.", "The gradient at Au is less sure than the known error says. Those of linear gold(I) were 11 to 38% too small, and those of square-planar gold(III) up to 1.9 mm/s off, most of all where the measured one is near zero.", "At Y1, Y2 and Au, a coarser mesh of k-points may change the gradient by up to a quarter, or by 0.04 × 10²¹ V/m² where it is small."]}, "run_times": {"this_property": ["r²SCAN+rVV10 single point with electric field gradients (9 atoms, 1,900 k-points, spin-polarised): 80 s on 16 vCPUs (Intel Xeon).", "r²SCAN+rVV10 single point with electric field gradients on a coarser k-mesh as a check (9 atoms, 960 k-points, spin-polarised): 6.0 min on 4 vCPUs (Intel Xeon).", "r²SCAN+rVV10 single point (9 atoms, 432 k-points, spin-polarised): 56 s on 16 vCPUs (AMD EPYC).", "Together these used 60 vCPU-minutes."]}}